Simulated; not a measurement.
{"formula": "Ba3SnO", "space_group": "Pm-3m", "property": "dilute substitutional solute", "of": {"solute": "Ti"}, "method": {"name": "r²SCAN+rVV10 supercell, relaxed in a fixed cell and corrected for its strain", "program": "dft", "known_error": "In pure non-magnetic metals, plain r²SCAN missed 22 measured heats of solution by 0.13 eV on average and up to 0.5, 32 changes of volume by 0.6 Å³ and up to 3.8, with transition metals' the worst, and 18 bindings with a vacancy by 0.07 eV and up to 0.2, and all three heats at saturation were 0.3 to 0.7 eV too high; no compound was checked."}, "notes": ["One atom of Ti took the place of one of Ba or Sn or O in a supercell of 50 atoms that repeats every 12.2 Å, and the atoms were relaxed in the fixed cell. Each of three unlike sites was calculated.", "Only the kinds of vacancy beside the solute were calculated, and the host's commonest may be another.", "The values leave out spin–orbit coupling."], "caution": "The crystal's structure or ground state is in some doubt; see the notes after the results.", "values": {"replaces": "Ba", "heat_of_solution_from_its_element_eV": 0.95, "chemical_potential_of_the_replaced_atom_for_that_heat_from_its_element_eV": -0.97, "heat_of_solution_at_saturation_eV": 1.76, "change_of_volume_Å3_per_solute_atom": -18.4, "solute_moment_μB": 0.7, "strongest_binding_with_a_neighbouring_vacancy_that_is_not_rare_at_that_chemical_potential_eV": 0.74, "that_vacancy_is_of": "Ba"}, "structure": {"cell": {"a": 5.436}, "sites": [["Ba", "3c", 0, 0.5, 0.5], ["Sn", "1a", 0, 0, 0], ["O", "1b", 0.5, 0.5, 0.5]], "relaxed_in": "r²SCAN+rVV10", "starting_structure": "a measured one from the Crystallography Open Database"}, "ground_state": {"method": "r²SCAN+rVV10", "program": "dft", "energy_above_hull_meV_per_atom": 0, "magnetic_order": "none"}, "notes_on_the_results": {"notes": ["Its heat of solution on Ba is 0.95 eV, counted from ω-Ti (space group P6/mmm, lower in r²SCAN+rVV10 than its usual form). That is for the growth of the host that favours the solute most, with a chemical potential, counted from the element at 0 K, of −0.97 eV for Ba, in equilibrium with solid BaO from the Materials Project and solid BaSn from the Materials Project. The heat would be 1.99 eV on Sn and 5.86 eV on O, in the growth that favours each. So those differences needn't be site preferences. The Ti prefers the site of Ba to that of Sn by 2.99 eV where the host is grown poorest in Ba, the site of Ba to that of Sn by 0.08 eV where it is poorest in Sn, and the site of Ba to that of Sn by 0.42 eV where it is poorest in O. At saturation the heat on Ba is 1.76 eV, with chemical potentials, counted from the elements at 0 K, of −0.24 eV for Ti and −0.40 eV for Ba, in equilibrium with solid Ba₂Sn from the Materials Project, solid Ti₂O from the Materials Project and solid Ba₃Ti₂O₇ from the Materials Project. The higher the heat at saturation, the less dissolves.", "With the Ti on Ba, relaxing moves the nearest atoms: 2 O by 0.79 Å inwards. The Ti stays on the site, and as nearest neighbours has 2 O at 1.93 Å. By the cell's stress and the host's bulk modulus, each atom of Ti would shrink the crystal by 18.4 Å³, or 57% of a mean atom's volume. For the fixed cell's strain, 0.02 eV has been taken off its energy there. The Ti has a moment of 0.71 μB. A real solute's may fluctuate or be screened, which this calculation can't show, and its size and heat depend on it. The cell has a net moment of 1.40 μB, along the solute's.", "On Sn the Ti would change the volume by +10.0 Å³, has a moment of 2.79 μB, and has 12 Ba at 3.88 Å. On O it would change the volume by −4.0 Å³, has next to no moment, and has 6 Ba at 2.78 Å.", "Its binding energy with a vacancy of Ba at 3.84 Å is 0.74 eV, so they attract. There the Ti, which is on Ba, moves 0.80 Å towards the empty site, which is 21% of the way. With other neighbours it is 0.24 eV for O at 2.72 Å. Each is counted from the solute and the vacancy in cells of their own, with every cell corrected for its strain. A lone vacancy takes 0.88 eV on Ba and 2.23 eV on O, in the growth for which the heat of solution is given. A kind that takes over 0.3 eV more than the cheapest is rare, and its binding doesn't count. The binding of 0.74 eV is counted from cells with net moments of 0.0 μB for the pair, 0.0 for the lone vacancy and 1.4 for the lone Ti, which the real crystal may lack.", "No site between the atoms was calculated. Each cell was relaxed again after the Ti, or a lone vacancy's neighbour, had been pushed 0.3 Å off its place, so that no symmetry could hold it. That gained no more than 0.02 eV. A lower form may still have been missed. Zero-point motion and the entropy of vibrations are left out.", "The remaining notes are on the crystal's structure and ground state.", "The ground state's bands, in r²SCAN+rVV10, touch or overlap only slightly, and that functional can close a real gap."]}, "run_times": {"this_property": ["Choice of a supercell: 3 s on 16 vCPUs (AMD EPYC).", "r²SCAN+rVV10 single point (5 atoms, 1,000 k-points): 81 s on 4 vCPUs (Intel Xeon 6975P-C).", "r²SCAN+rVV10 single point, 14 runs: from 21 s (5 atoms, 1,000 k-points) to 11 min (49 atoms, 100 k-points, spin-polarised) on 16 vCPUs (AMD EPYC), summing to 42 min.", "r²SCAN+rVV10 relaxation in a fixed cell, 23 runs (18 k-points): from 42 s (50 atoms, 4 steps) to 8.8 min (50 atoms, spin-polarised, 5 steps) on 16 vCPUs (AMD EPYC), summing to 49 min.", "r²SCAN+rVV10 relaxation in a fixed cell (49 atoms, 18 k-points, 6 steps): 54 s on 16 vCPUs (AMD EPYC).", "Together these used 25 vCPU-hours.", "Its runs, timed or not, include those on the perfect crystal, but not any shared ones behind its elements' energies and its competing phases."]}}